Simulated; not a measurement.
{"material": "amorphous SiO₂/largely crystalline HfO₂ with an oxide layer of 75% Li and 25% Y", "family": "dipole layers between amorphous silica and largely crystalline hafnia", "design": {"dopant": "Y", "codopant": "Li", "share": 75}, "added_cations_1e14_per_cm2": {"Li": 5.44, "Y": 1.81}, "method": "Learned potentials made this structure. NEP89 quenched the two films, and PET-MAD relaxed them, and then, with every mass set to 25 u, melted the middle of the stack at 5000 K, held it at 3200 K for 4.5 ps, cooled it to 1400 K in 9 ps and then to 100 K, and relaxed it. r²SCAN at 500 eV (PAW, Γ point, dipole correction) then relaxed it for up to 12 steps, towards 0.12 eV/Å. Atoms tagged 0 stayed where the potentials put them, and those tagged 2 moved as one body. The undoped stacks' and crystalline oxides' values were calculated beforehand in the DFT code, with the same PAW files. A threshold shift is the vacuum step of a blank, which is the same stack with a layer of HfO₂, less this stack's.", "check_against_measurements": "This method missed its check: for six elements, differences between mean shifts were 0.32 V off, where 0.25 was allowed and predicting no change gives 0.44. That supports a large change's direction, and not its size. The other quantities are unchecked. No measured shift was compared for Li. Measured with Y alone, in other stacks: −0.14 V for 0.1 nm of its oxide, and −0.22 V for 0.7 nm (Zheng et al., IEEE Transactions on Electron Devices, 2022).", "limits": "There is no silicon channel, gate metal or fixed charge, and the layer was put at the interface by hand. The potentials have no explicit long-range electrostatics. PET-MAD's energies favour large dipoles more than r²SCAN's do, so it probably exaggerates differences between layers. The slab's free faces can set its gap. The melt's height is fixed by an assumed volume for each oxide, which the added thickness mostly repeats.", "note": "This is one small glass. Its step scatters from glass to glass by 0.6 to 1.2 V, depending on the layer, so only the mean of many is a prediction. A state's shares are as the DFT code divides it among the atoms, and another division would give other shares.", "zero_of_the_shifts": "The blank only adds HfO₂ to HfO₂, which should shift nothing, yet its vacuum step lies 0.26 ± 0.05 V from that of the stack with no layer, for an unknown cause. So the zero of these shifts is unsure by about that much, and those from the blank were mostly more negative than the measured ones.", "threshold_shift_of_all_cells_V": {"mean": -0.751, "standard_error": 0.082, "cells": 127, "mean_from_the_stack_with_no_layer": -0.49}, "r2SCAN": {"vacuum_step_hafnia_less_silica_eV": 0.385, "slab_gap_eV": 3.865, "highest_filled_state_shares": {"Si": 0.0, "O": 0.95, "Hf": 0.05, "Li": 0.0, "Y": 0.0}, "lowest_empty_state_shares": {"Si": 0.29, "O": 0.66, "Hf": 0.0, "Li": 0.04, "Y": 0.01}, "threshold_shift_V": -2.36, "largest_force_left_eV_per_angstrom": 0.157, "dopants": {"Li": {"effective_coordination_number": 2.9, "oxygen_bond_angstrom": 1.94, "share_of_its_oxygens_on_Si": 0.93, "share_of_its_oxygens_on_Hf": 0.14}, "Y": {"effective_coordination_number": 5.37, "oxygen_bond_angstrom": 2.229, "share_of_its_oxygens_on_Si": 0.36, "share_of_its_oxygens_on_Hf": 0.91}}, "Si_O_Si_bridges": 42, "oxygens_on_one_Si": 12, "O_O_bonds": 0}, "structure_from_the_learned_potentials": {"cell_angstrom": [10.5, 10.5, 28.0], "elements": "Si Si O O O Si O Si Si O O Si O O Si O O O O O O Si O O Si Si Si Si O O O Si O O O O Si O Si O O O O O Si O O O Si O O Si O Si O O Si O O O Si O Si O O O O O Si O Si O O O O Hf O Hf O Hf O O Hf O Hf Hf O O Hf O O O Hf O Hf O Hf O O O Hf O Hf O Hf Hf O Hf O O O O O O O O O O O O Hf O O O O Hf Hf O O Hf O O O Hf Hf Hf O Hf O O Hf O O O O Li O Li Li Li Y Y Li O O O Li O", "tags": "01101100010001111011011010111101100111011111110010010011101000001100010021211111222212222112121221111122111221211121212122121212122221222111221111111111111111", "positions_angstrom": [[5.265, 9.789, 6.271], [7.448, 5.816, 9.306], [1.398, 7.637, 12.919], [4.364, 3.748, 6.676], [8.493, 5.281, 10.452], [0.059, 7.051, 12.207], [2.082, 4.79, 7.326], [4.171, 7.804, 8.284], [0.012, 1.104, 6.998], [7.603, 9.892, 11.042], [4.382, 6.175, 8.004], [0.307, 8.926, 6.006], [2.952, 1.602, 7.481], [1.163, 9.846, 14.586], [9.139, 9.482, 10.972], [0.824, 1.324, 16.522], [9.316, 0.332, 15.054], [5.263, 8.869, 7.648], [10.041, 3.33, 11.112], [10.01, 0.379, 10.912], [6.665, 4.502, 8.797], [5.243, 7.454, 10.99], [1.779, 2.939, 9.195], [0.81, 10.486, 6.11], [10.216, 1.797, 11.708], [8.231, 9.89, 6.243], [2.121, 8.943, 13.612], [4.939, 4.715, 12.068], [3.851, 4.288, 13.178], [1.226, 1.728, 12.241], [0.596, 0.721, 8.496], [8.338, 1.314, 14.227], [2.48, 2.978, 15.045], [3.448, 6.298, 5.635], [4.139, 8.991, 5.345], [9.635, 8.411, 12.106], [2.613, 0.947, 11.897], [7.134, 2.55, 10.619], [2.056, 1.378, 8.814], [5.555, 8.395, 12.203], [9.408, 8.488, 9.712], [3.207, 8.335, 14.595], [6.511, 6.957, 10.022], [4.023, 9.664, 17.136], [10.05, 4.78, 10.35], [3.692, 1.719, 12.865], [1.498, 8.148, 5.215], [10.365, 4.466, 8.803], [0.26, 0.075, 15.69], [6.758, 9.815, 5.585], [2.825, 8.132, 7.426], [6.052, 3.276, 9.738], [8.307, 6.558, 8.096], [2.994, 7.885, 5.818], [4.23, 8.105, 9.855], [2.746, 0.842, 10.222], [3.74, 2.915, 14.069], [8.932, 0.849, 6.635], [0.296, 3.949, 17.236], [9.318, 9.075, 5.317], [3.603, 5.219, 6.896], [0.397, 2.699, 6.887], [4.455, 2.186, 7.282], [5.073, 0.924, 6.445], [4.87, 3.883, 10.687], [0.39, 6.075, 10.899], [5.297, 2.321, 8.681], [10.45, 8.149, 7.425], [1.056, 3.74, 7.996], [4.454, 6.219, 11.687], [9.045, 8.014, 8.254], [8.076, 9.159, 7.676], [2.059, 5.582, 22.725], [0.945, 6.472, 16.561], [9.054, 5.582, 22.722], [8.777, 8.452, 17.326], [7.174, 9.732, 17.164], [3.784, 5.796, 18.651], [6.865, 4.458, 17.078], [7.31, 0.614, 18.661], [9.047, 2.773, 22.781], [2.053, 0.332, 22.731], [0.305, 1.624, 22.359], [0.309, 0.37, 20.775], [8.795, 3.311, 17.208], [9.061, 9.461, 21.262], [9.059, 0.333, 22.733], [0.304, 3.096, 20.973], [3.806, 6.872, 22.357], [3.886, 1.783, 17.091], [5.56, 6.961, 19.11], [5.556, 8.022, 22.784], [7.246, 5.81, 18.637], [5.552, 0.332, 22.718], [10.064, 6.265, 15.17], [7.314, 0.365, 20.775], [2.057, 4.21, 21.254], [8.83, 4.382, 18.976], [2.078, 4.423, 19.094], [8.804, 4.992, 15.773], [5.378, 3.059, 17.64], [5.578, 9.699, 19.184], [9.052, 4.207, 21.255], [7.292, 5.618, 20.775], [0.505, 5.675, 18.52], [3.762, 0.487, 18.657], [5.179, 2.85, 14.898], [5.549, 4.212, 21.258], [2.059, 2.774, 22.782], [7.133, 7.194, 17.107], [2.056, 8.024, 22.783], [2.046, 9.707, 19.038], [1.987, 1.742, 18.756], [3.771, 4.34, 17.2], [7.311, 8.342, 20.972], [9.216, 1.668, 18.404], [5.552, 5.58, 22.736], [9.038, 9.703, 19.087], [3.794, 0.363, 20.77], [9.888, 5.993, 13.209], [5.557, 9.454, 21.254], [5.549, 2.772, 22.782], [9.234, 6.867, 18.497], [3.807, 8.339, 20.964], [5.499, 1.674, 19.089], [3.801, 1.623, 22.351], [2.159, 3.018, 17.092], [3.803, 3.086, 20.957], [5.533, 4.439, 19.167], [7.306, 6.872, 22.359], [0.309, 8.342, 20.962], [0.311, 5.62, 20.77], [7.299, 3.092, 20.963], [0.407, 0.484, 18.643], [0.309, 6.876, 22.353], [2.058, 9.46, 21.256], [3.81, 5.616, 20.773], [5.539, 8.364, 17.644], [2.582, 9.901, 12.384], [6.977, 0.6, 13.804], [7.302, 1.626, 22.353], [9.061, 8.022, 22.785], [2.079, 6.94, 18.749], [7.071, 1.977, 17.158], [0.157, 9.541, 16.996], [4.423, 7.556, 13.465], [4.131, 7.029, 17.023], [5.722, 1.018, 15.189], [6.848, 9.458, 12.809], [7.902, 3.829, 11.723], [2.342, 8.24, 16.894], [6.856, 4.346, 14.829], [7.175, 1.116, 11.746], [8.256, 2.705, 15.042], [6.432, 4.708, 12.716], [9.037, 1.782, 12.808], [6.735, 9.51, 9.389], [9.204, 7.941, 15.445]]}, "structure_after_r2SCAN": {"cell_angstrom": [10.5, 10.5, 28.0], "elements": "Si Si O O O Si O Si Si O O Si O O Si O O O O O O Si O O Si Si Si Si O O O Si O O O O Si O Si O O O O O Si O O O Si O O Si O Si O O Si O O O Si O Si O O O O O Si O Si O O O O Hf O Hf O Hf O O Hf O Hf Hf O O Hf O O O Hf O Hf O Hf O O O Hf O Hf O Hf Hf O Hf O O O O O O O O O O O O Hf O O O O Hf Hf O O Hf O O O Hf Hf Hf O Hf O O Hf O O O O Li O Li Li Li Y Y Li O O O Li O", "tags": "01101100010001111011011010111101100111011111110010010011101000001100010021211111222212222112121221111122111221211121212122121212122221222111221111111111111111", "positions_angstrom": [[5.265, 9.789, 6.271], [7.444, 5.817, 9.294], [1.502, 7.411, 12.929], [4.364, 3.748, 6.676], [8.487, 5.338, 10.444], [0.13, 6.993, 12.191], [2.082, 4.79, 7.326], [4.171, 7.804, 8.284], [0.012, 1.104, 6.998], [7.62, 9.777, 11.031], [4.382, 6.175, 8.004], [0.307, 8.926, 6.006], [2.952, 1.602, 7.481], [1.009, 9.18, 14.843], [9.177, 9.457, 10.984], [0.277, 0.897, 16.372], [9.207, -0.075, 14.487], [5.263, 8.869, 7.648], [9.963, 3.366, 11.07], [9.919, 0.424, 10.932], [6.665, 4.502, 8.797], [5.187, 7.35, 10.972], [1.794, 2.939, 9.187], [0.81, 10.486, 6.11], [10.118, 1.858, 11.695], [8.231, 9.89, 6.243], [2.126, 8.758, 13.652], [4.878, 4.581, 12.09], [3.909, 4.076, 13.302], [1.144, 1.811, 12.156], [0.596, 0.721, 8.496], [8.21, 1.122, 14.026], [2.083, 2.699, 14.892], [3.448, 6.298, 5.635], [4.139, 8.991, 5.345], [9.796, 8.416, 12.083], [2.424, 0.854, 11.88], [7.126, 2.522, 10.602], [2.056, 1.378, 8.814], [5.571, 8.316, 12.129], [9.43, 8.485, 9.702], [3.477, 8.434, 14.365], [6.452, 6.937, 9.957], [3.245, 9.184, 17.138], [10.036, 4.813, 10.337], [3.559, 1.562, 12.81], [1.498, 8.148, 5.215], [10.365, 4.466, 8.803], [-0.137, -0.412, 15.55], [6.758, 9.815, 5.585], [2.825, 8.132, 7.426], [6.048, 3.271, 9.739], [8.307, 6.558, 8.096], [2.994, 7.885, 5.818], [4.168, 8.041, 9.862], [2.676, 0.763, 10.216], [3.455, 2.647, 14.085], [8.932, 0.849, 6.635], [-0.372, 3.478, 17.103], [9.318, 9.075, 5.317], [3.603, 5.219, 6.896], [0.397, 2.699, 6.887], [4.455, 2.186, 7.282], [5.073, 0.924, 6.445], [4.814, 3.805, 10.677], [0.44, 6.07, 10.841], [5.297, 2.321, 8.681], [10.45, 8.149, 7.425], [1.056, 3.74, 7.996], [4.435, 6.107, 11.714], [9.045, 8.014, 8.254], [8.076, 9.159, 7.676], [1.351, 5.02, 22.616], [0.122, 6.131, 16.56], [8.347, 5.02, 22.613], [8.04, 7.961, 17.201], [6.454, 9.235, 16.993], [3.087, 5.277, 18.558], [6.363, 3.93, 17.014], [6.584, 0.058, 18.556], [8.34, 2.211, 22.672], [1.346, -0.23, 22.622], [-0.402, 1.062, 22.25], [-0.398, -0.192, 20.667], [8.204, 2.775, 17.187], [8.353, 8.899, 21.153], [8.352, -0.228, 22.624], [-0.403, 2.535, 20.864], [3.099, 6.31, 22.248], [3.178, 1.332, 17.023], [4.856, 6.451, 18.962], [4.848, 7.46, 22.676], [6.565, 5.322, 18.548], [4.844, -0.23, 22.609], [9.442, 6.014, 15.004], [6.607, -0.197, 20.666], [1.35, 3.648, 21.145], [8.235, 3.912, 18.926], [1.389, 3.877, 18.934], [8.224, 4.678, 15.493], [4.748, 2.554, 17.469], [4.918, 9.161, 19.062], [8.344, 3.646, 21.147], [6.585, 5.056, 20.666], [-0.252, 5.143, 18.457], [3.063, 0.037, 18.576], [4.769, 2.411, 15.072], [4.842, 3.65, 21.149], [1.351, 2.212, 22.673], [6.407, 6.684, 16.966], [1.349, 7.462, 22.674], [1.291, 9.185, 18.955], [1.284, 1.245, 18.674], [3.152, 3.882, 17.086], [6.603, 7.781, 20.864], [8.537, 1.182, 18.381], [4.844, 5.018, 22.627], [8.304, 9.178, 18.955], [3.087, -0.199, 20.661], [9.802, 5.932, 13.06], [4.85, 8.892, 21.145], [4.841, 2.21, 22.673], [8.482, 6.38, 18.405], [3.1, 7.777, 20.856], [4.82, 1.161, 18.946], [3.094, 1.061, 22.242], [1.537, 2.58, 16.99], [3.096, 2.524, 20.848], [4.865, 3.912, 19.035], [6.598, 6.31, 22.25], [-0.398, 7.781, 20.854], [-0.397, 5.058, 20.661], [6.591, 2.53, 20.854], [-0.294, 0.019, 18.57], [-0.398, 6.314, 22.244], [1.35, 8.898, 21.147], [3.103, 5.054, 20.665], [4.783, 7.858, 17.488], [2.141, 9.875, 12.444], [6.831, 0.517, 13.512], [6.594, 1.064, 22.244], [8.354, 7.46, 22.676], [1.333, 6.385, 18.783], [6.44, 1.421, 17.047], [-0.594, 9.163, 16.862], [4.6, 7.475, 13.445], [3.293, 6.579, 16.972], [5.757, 0.699, 15.193], [6.91, 9.287, 12.768], [7.938, 3.744, 11.783], [1.513, 7.815, 17.128], [6.389, 3.939, 14.772], [6.898, 0.97, 11.592], [7.918, 2.23, 15.144], [6.387, 4.563, 12.684], [8.961, 1.959, 12.825], [6.744, 9.285, 9.448], [8.447, 7.619, 15.27]]}, "run_times": ["melt and quench of 2 cells with the learned potential PET-MAD, 64 runs (158 atoms): 1,985 to 5,179 s each on 4 vCPUs (AMD EPYC, Intel Xeon).", "r²SCAN relaxation, 127 runs (158 atoms): 90 to 595 s each on 16 vCPUs (AMD EPYC, Intel Xeon).", "HSE06 single point, 4 runs (158 atoms): 403 to 1,016 s each on 16 vCPUs (AMD EPYC, Intel Xeon)."]}